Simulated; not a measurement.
{"series": "recombinative desorption, as the strain changes (reaction: Cl* + H* → HCl(g); crystal: Si₀.₂₅Ge₀.₇₅; face: (001)-2×1; cover of the other sites: none; at the two atoms of one dimer (Si–Cl and Si–H))", "what_changes": "the strain", "about": "These values are gathered from the members' own records, and the series may have further members that aren't given here. A pair of members is compared in the methods that have both. The methods disagree on it if two put it in opposite orders, each by more than any stated margin, and it's otherwise too close to tell if one is within that margin. Signs are counted likewise. A percentage is null where the mean size is within the margin. Agreement between methods doesn't show that they're right.", "quantities": [{"quantity": "the largest rise on the whole way from the reactants to the products, any desorption included, in eV", "methods_and_checks": ["Plane-wave PAW DFT on slabs in the DFT code, with no zero-point terms. A learned potential proposed the structures, r²SCAN+rVV10 converged them, and any other method is a single point on those. This sort of step missed our check against measurements. Against 6 measured barriers to the desorption of H₂ from Si, Ge and diamond, and of HCl and HBr from Ge, with zero-point terms added and the lowest of our mechanisms for each, r²SCAN+rVV10 was off by 0.33 eV on average (15% of their mean size), and too high in 4. On the same structures the error was 0.34 eV (15%) in HSE06-D3(BJ), 0.43 eV (19%) in rev-vdW-DF2, 0.49 eV (21%) in RPBE. Of 8 differences over 0.3 eV between those cases, r²SCAN+rVV10 had the right sign in 8, and was off by 0.63 eV (39%) on average. Most of the references rest on desorption peaks with an assumed prefactor, and are uncertain by about 15%. The largest misses, on diamond, are each for one mechanism. RPBE has no dispersion term, so can put a state that dispersion binds, as it does a large adsorbed molecule, far too high. The methods' agreement is therefore also counted without it."], "members": [{"member": "that of growth on Si", "note": "Its own record lists a doubt.", "r²SCAN+rVV10": 2.85, "HSE06-D3(BJ)": 2.78, "rev-vdW-DF2": 2.52, "RPBE": 2.23}, {"member": "none", "note": "No saddle was found. Its own record lists a doubt.", "r²SCAN+rVV10": 2.88, "HSE06-D3(BJ)": 2.79, "rev-vdW-DF2": 2.56, "RPBE": 2.24}], "agreement": {"margin": 0.03, "all methods but RPBE": {"on_each_member's_sign": {"agree": 2, "disagree": 0}, "on_each_pair's_order": {"agree": 0, "disagree": 0, "too_close_to_tell": 1}}, "all methods": {"on_each_member's_sign": {"agree": 2, "disagree": 0}, "on_each_pair's_order": {"agree": 0, "disagree": 0, "too_close_to_tell": 1}}, "HSE06-D3(BJ) against r²SCAN+rVV10": {"on_each_member's_sign": {"agree": 2, "disagree": 0}, "on_each_pair's_order": {"agree": 0, "disagree": 0, "too_close_to_tell": 1}, "mean_difference": -0.08, "mean_absolute_difference_as_percent_of_the_mean_size": 2.8, "mean_absolute_difference_in_changes_between_members_as_percent_of_their_mean_size": null}, "rev-vdW-DF2 against r²SCAN+rVV10": {"on_each_member's_sign": {"agree": 2, "disagree": 0}, "on_each_pair's_order": {"agree": 0, "disagree": 0, "too_close_to_tell": 1}, "mean_difference": -0.325, "mean_absolute_difference_as_percent_of_the_mean_size": 11.3, "mean_absolute_difference_in_changes_between_members_as_percent_of_their_mean_size": null}, "RPBE against r²SCAN+rVV10": {"on_each_member's_sign": {"agree": 2, "disagree": 0}, "on_each_pair's_order": {"agree": 0, "disagree": 0, "too_close_to_tell": 1}, "mean_difference": -0.63, "mean_absolute_difference_as_percent_of_the_mean_size": 22.0, "mean_absolute_difference_in_changes_between_members_as_percent_of_their_mean_size": null}}}, {"quantity": "the reaction energy, in eV", "methods_and_checks": ["Plane-wave PAW DFT on slabs in the DFT code, with no zero-point terms. A learned potential proposed the structures, r²SCAN+rVV10 converged them, and any other method is a single point on those. This sort of step missed our check against measurements. Against 6 measured barriers to the desorption of H₂ from Si, Ge and diamond, and of HCl and HBr from Ge, with zero-point terms added and the lowest of our mechanisms for each, r²SCAN+rVV10 was off by 0.33 eV on average (15% of their mean size), and too high in 4. On the same structures the error was 0.34 eV (15%) in HSE06-D3(BJ), 0.43 eV (19%) in rev-vdW-DF2, 0.49 eV (21%) in RPBE. Of 8 differences over 0.3 eV between those cases, r²SCAN+rVV10 had the right sign in 8, and was off by 0.63 eV (39%) on average. Most of the references rest on desorption peaks with an assumed prefactor, and are uncertain by about 15%. The largest misses, on diamond, are each for one mechanism. RPBE has no dispersion term, so can put a state that dispersion binds, as it does a large adsorbed molecule, far too high. The methods' agreement is therefore also counted without it."], "members": [{"member": "that of growth on Si", "note": "Its own record lists a doubt.", "r²SCAN+rVV10": 2.85, "HSE06-D3(BJ)": 2.78, "rev-vdW-DF2": 2.52, "RPBE": 2.18}, {"member": "none", "note": "Its own record lists a doubt.", "r²SCAN+rVV10": 2.88, "HSE06-D3(BJ)": 2.79, "rev-vdW-DF2": 2.56, "RPBE": 2.24}], "agreement": {"margin": 0.03, "all methods but RPBE": {"on_each_member's_sign": {"agree": 2, "disagree": 0}, "on_each_pair's_order": {"agree": 0, "disagree": 0, "too_close_to_tell": 1}}, "all methods": {"on_each_member's_sign": {"agree": 2, "disagree": 0}, "on_each_pair's_order": {"agree": 0, "disagree": 0, "too_close_to_tell": 1}}, "HSE06-D3(BJ) against r²SCAN+rVV10": {"on_each_member's_sign": {"agree": 2, "disagree": 0}, "on_each_pair's_order": {"agree": 0, "disagree": 0, "too_close_to_tell": 1}, "mean_difference": -0.08, "mean_absolute_difference_as_percent_of_the_mean_size": 2.8, "mean_absolute_difference_in_changes_between_members_as_percent_of_their_mean_size": null}, "rev-vdW-DF2 against r²SCAN+rVV10": {"on_each_member's_sign": {"agree": 2, "disagree": 0}, "on_each_pair's_order": {"agree": 0, "disagree": 0, "too_close_to_tell": 1}, "mean_difference": -0.325, "mean_absolute_difference_as_percent_of_the_mean_size": 11.3, "mean_absolute_difference_in_changes_between_members_as_percent_of_their_mean_size": null}, "RPBE against r²SCAN+rVV10": {"on_each_member's_sign": {"agree": 2, "disagree": 0}, "on_each_pair's_order": {"agree": 0, "disagree": 0, "too_close_to_tell": 1}, "mean_difference": -0.655, "mean_absolute_difference_as_percent_of_the_mean_size": 22.9, "mean_absolute_difference_in_changes_between_members_as_percent_of_their_mean_size": null}}}]}